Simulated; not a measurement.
{"property": "migration barrier, by several methods", "host": "CdTe", "host_structure": "zinc-blende", "defect": "interstitial He", "charge": 0, "unpaired_electrons": 0, "definition": "The highest point of the lowest path that was found on which the guest can travel without end in at least one direction, counted from the defect's lowest form (a form is a relaxed local minimum), at a fixed charge and spin. As for diffusion in equilibrium, the path needn't pass through that form, though a guest that starts there has to get out of it first. The guest may take a host atom's site while that atom stays beside it (within 3.3 Å for the lowest form, unless the path has a lower one, and about 4.7 Å on the way, or 0.3 Å more in the larger cell). It leaves out the energy to form the defect, and any trapping at others. That path is r²SCAN's, for travel in all three dimensions. Only this charge was tried. It needn't be the stable one at a given Fermi level.", "in_every_method": "The structures are r²SCAN's, in fixed supercells on the host's r²SCAN lattice, and the other methods' values are at those. A method shares the doubts of those that it builds on. There is no zero-point, thermal or spin–orbit term, and the two functionals have no added dispersion term. The values are for supercells with no spin polarisation, and a state with opposite moments on two parts of the defect can be lower.", "check_against_measurements": "Only the two functionals were set against measurements of anything like this defect. The search can miss a lower form or path, which no later method would mend, and a measured barrier can include trapping or be along a harder direction.", "methods": [{"method": "r²SCAN", "program": "dft", "how": "Plane-wave PAW DFT, on the host's r²SCAN lattice, with the supercell fixed and all atoms free. Forms were relaxed from many starts and joined by climbing-image elastic bands, in r²SCAN at 420 eV, in 64 sites with 2×2×2 k-points. The search then went on from its low forms and hops in 128 sites with one mean-value k-point. In all it took 44 relaxations and 10 bands in r²SCAN. r²SCAN's barrier is from single points on the deciding structures, at 520 eV with 2×2×2 k-points. Those runs were made earlier, and aren't among the times below.", "known_error": "It missed 10 loosely measured barriers of interstitials, most in nitrides, by 0.43 eV on average (at worst 1.15 too low).", "barrier_eV": 0.41}, {"method": "HSE06", "program": "dft", "how": "r²SCAN's value, plus the change from r²SCAN to HSE06 in self-consistent single points, in 64 sites at 520 eV with 2×2×2 k-points.", "known_error": "With its own structures it did about as well as r²SCAN on those.", "barrier_eV": 0.38}, {"method": "RPA+ on r²SCAN's orbitals", "program": "dft", "how": "r²SCAN's value, plus the change from r²SCAN to exact exchange with random-phase correlation and a local short-range correction, evaluated once on r²SCAN's orbitals. That is for the whole cell of 64 sites at 500 eV, without the cores' correlation, at the one k-point (½, ½, 0).", "known_error": "It wasn't checked on this sort of defect, and was no nearer than r²SCAN to other guests' measured barriers. Another k-point moved its change by up to 0.24 eV in a test with a small gap, and by 0.03 or less in four others.", "barrier_eV": 0.4, "each_run_with_its_scf": ["70.2 minutes on 32 vCPUs, with 42 GiB", "65.4 minutes on 32 vCPUs, with 42 GiB"]}, {"method": "RPA+ on HSE06's orbitals", "program": "dft", "how": "HSE06's value, plus the change from HSE06 to exact exchange with random-phase correlation and a local short-range correction, evaluated once on HSE06's orbitals. That is for the whole cell of 64 sites at 500 eV, without the cores' correlation, at the one k-point (½, ½, 0).", "known_error": "It wasn't checked on this sort of defect, and was no nearer than r²SCAN to other guests' measured barriers. Other k-points moved its change by up to 0.05 eV in five hops in Si and Ge.", "barrier_eV": 0.41, "each_run_with_its_scf": ["112.6 minutes on 60 vCPUs, with 50 GiB", "101.8 minutes on 60 vCPUs, with 50 GiB"]}, {"method": "CCSD(T) embedded in RPA+", "program": "dft", "how": "The value in RPA+ on HSE06's orbitals, plus the change when coupled cluster with singles, doubles and perturbative triples replaces it for a region around the defect, in the same cell and at the same k-point. It keeps about 8 to 11 virtual natural orbitals for each occupied one, with an MP2 correction for more. The rest of the crystal stays in RPA+.", "known_error": "It wasn't checked on this sort of defect, and was no nearer than r²SCAN to other guests' measured barriers. A larger region or more virtual orbitals moved it by up to 0.03 eV in five simple closed-shell hops.", "why_null": "It wasn't run, since a region of whole shells, with all the nearest neighbours of the atoms that change, would have over about 48 occupied orbitals, the limit that was set for these machines' memory.", "barrier_eV": null}], "structures": {"about": "r²SCAN's places in the smaller cell, in Å, of the atoms near the change, at the minimum and then at the saddle, where like atoms are paired by nearness. The saddle needn't lie beside the minimum, so the arrows needn't show a single hop, and an atom's periodic image may be nearer to the guest than the place that is shown.", "unit_cell_ang": [[6.557, 0.0, 0.0], [0.0, 6.557, 0.0], [0.0, 0.0, 6.557]], "supercell_ang": [[0.0, 0.0, 13.115], [13.115, 0.0, 0.0], [0.0, 13.115, 0.0]], "atoms": ["He 0.00 0.00 0.00 → -0.90 -0.90 0.90", "Cd 1.66 -1.67 1.66 → 1.66 -1.68 1.68", "Cd -1.67 1.66 1.66 → -1.68 1.66 1.68", "Cd -1.66 -1.66 -1.68 → -1.68 -1.68 -1.66", "Te 0.00 -3.28 0.00 → 0.06 -3.34 -0.06", "Te -3.28 0.00 0.00 → -3.34 0.06 -0.06", "Te 0.00 0.00 3.28 → 0.06 0.06 3.34", "Cd 1.67 1.67 -1.65 → 1.62 1.62 -1.62", "Te 0.01 0.01 -3.28 → -0.02 -0.02 -3.26", "Te -0.01 3.28 0.00 → -0.02 3.26 0.02", "Te 3.29 0.00 0.00 → 3.26 -0.02 0.02"]}, "run_times": ["r²SCAN single point, in the DFT code, 2 runs (65 atoms): 54 to 69 s each on 16 vCPUs (AMD EPYC).", "HSE06 single point, in the DFT code, 2 runs (65 atoms): 754 to 777 s each on 16 vCPUs (AMD EPYC).", "RPA+ single point on r²SCAN's orbitals, in the DFT code, 2 runs (65 atoms): 3,926 to 4,217 s each on 32 vCPUs (AMD EPYC).", "RPA+ single point on HSE06's orbitals, in the DFT code, 2 runs (65 atoms): 6,107 to 6,756 s each on 60 vCPUs (Intel Xeon)."]}